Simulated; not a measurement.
{"formula": "La2CoIr4As3", "space_group": "P-4m2", "property": "plasma frequency and Fermi velocity", "method": {"name": "r²SCAN", "program": "The DFT code and BoltzTraP2 26.3.1", "known_error": "In our tests on 28 metals, its plasma frequencies missed the measured ones by 13% in the median and were mostly too high, most of all in the magnets Fe and FeSn, at 1.7 and 2.6 times the measured."}, "notes": ["BoltzTraP2 interpolated the bands from 126 irreducible k-points. The sums over the Fermi surface are at 300 K, without spin–orbit coupling. The plasma frequency is Drude's, unscreened. All electrons are taken to have one mean free path λ, which isn't calculated. Correlations that make electrons heavier are left out.", "These are the figures of the magnetic order that is given, and can change much with that order.", "The remaining notes are on the crystal's structure and ground state.", "r²SCAN puts the magnetic metals Cr, Fe and Co too low in energy beside many of their compounds, so one that has been made can seem unstable, most of all where that element is among its competing phases.", "r²SCAN can give a metal moments that are too large, or that the real one lacks, and can choose the wrong order."], "caution": "The crystal's structure or ground state is in some doubt; see the notes after the results.", "structure": {"cell": {"a": 4.224, "c": 10.245}, "sites": [["La", "2g", 0, 0.5, 0.245], ["Co", "1a", 0, 0, 0], ["Ir", "1c", 0.5, 0.5, 0.5], ["Ir", "1d", 0, 0, 0.5], ["Ir", "2g", 0, 0.5, 0.876], ["As", "1b", 0.5, 0.5, 0], ["As", "2g", 0, 0.5, 0.6377]], "relaxed_in": "r²SCAN", "starting_structure": "a calculated one from the Alexandria database"}, "values": {"plasma_frequency_eV": 2.42, "rms_fermi_velocity_1e5_m_per_s": 2.95, "resistivity_times_mean_free_path_1e-16_ohm_m2": 29.0, "lowest_plasma_frequency_eV": 1.37, "highest_plasma_frequency_eV": 2.8, "resistivity_times_mean_free_path_along_best_axis_1e-16_ohm_m2": 22.4, "resistivity_times_mean_free_path_along_worst_axis_1e-16_ohm_m2": 69.9, "spin_polarisation_of_current_percent": 35}, "ground_state": {"method": "r²SCAN", "program": "dft", "energy_above_hull_meV_per_atom": 34, "magnetic_order": "ferromagnetic", "kind_of_order_is_decided_in_this_method": false}, "notes_on_the_results": {"notes": ["The plasma frequency is 2.80 eV in the ab plane and 1.37 along c, with a root mean square of 2.42.", "The resistivity times λ is 22.4 × 10⁻¹⁶ Ω m² in the ab plane and 69.9 along c, with a harmonic mean of 29.0.", "The mean plasma frequency is 1.99 eV for the majority spin and 1.38 eV for the minority spin, which add in squares. In these sums the two spins have 0.17 and 0.30 states per eV and atom, with root-mean-square velocities of 4.05 and 2.10 × 10⁵ m/s. With one relaxation time, the current's spin polarisation is 35%, in favour of the majority spin.", "The remaining notes are on the crystal's structure and ground state.", "The magnetic order is undecided, since the lowest states are too close to rank with confidence."]}, "run_times": {"this_property": ["r²SCAN single point with band energies, 3 runs (10 atoms, 576 k-points, spin-polarised): from 23 s (bands at 50 k-points) to 76 s (bands at 320 k-points) on 16 vCPUs (AMD EPYC), summing to 2.3 min.", "BoltzTraP2, band interpolation and Boltzmann transport, 2 runs (10 atoms, 15 bands): 4 s (50 irreducible k-points) and 4 s (126 irreducible k-points) on 4 vCPUs (AMD EPYC).", "Together these used 38 vCPU-minutes."]}}